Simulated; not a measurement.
{"formula": "Li4SrIn8", "space_group": "I4/mmm", "property": "plasma frequency and Fermi velocity", "method": {"name": "r²SCAN", "program": "The DFT code and BoltzTraP2 26.3.1", "known_error": "In our tests on 28 metals, its plasma frequencies missed the measured ones by 13% in the median and were mostly too high, most of all in the magnets Fe and FeSn, at 1.7 and 2.6 times the measured."}, "notes": ["BoltzTraP2 interpolated the bands from 1188 irreducible k-points. The sums over the Fermi surface are at 300 K, without spin–orbit coupling. The plasma frequency is Drude's, unscreened. All electrons are taken to have one mean free path λ, which isn't calculated. Correlations that make electrons heavier are left out."], "values": {"plasma_frequency_eV": 4.73, "rms_fermi_velocity_1e5_m_per_s": 7.29, "resistivity_times_mean_free_path_1e-16_ohm_m2": 17.8, "lowest_plasma_frequency_eV": 4.1, "highest_plasma_frequency_eV": 5.79, "resistivity_times_mean_free_path_along_best_axis_1e-16_ohm_m2": 13.3, "resistivity_times_mean_free_path_along_worst_axis_1e-16_ohm_m2": 21.5}, "structure": {"cell": {"a": 9.946, "c": 5.958}, "sites": [["Li", "8f", 0.25, 0.25, 0.25], ["Sr", "2a", 0, 0, 0], ["In", "8i", 0.3441, 0, 0], ["In", "8j", 0.2746, 0.5, 0]], "relaxed_in": "r²SCAN", "starting_structure": "a calculated one from the Alexandria database"}, "ground_state": {"method": "r²SCAN", "program": "dft", "energy_above_hull_meV_per_atom": 34, "magnetic_order": "none"}, "notes_on_the_results": {"notes": ["The plasma frequency is 4.10 eV in the ab plane and 5.79 along c, with a root mean square of 4.73. On their own k-mesh, these sums have 0.37 states per eV and atom at the Fermi level.", "The resistivity times λ is 21.5 × 10⁻¹⁶ Ω m² in the ab plane and 13.3 along c, with a harmonic mean of 17.8."]}, "run_times": {"this_property": ["r²SCAN single point with band energies (13 atoms, 160 k-points, bands at 36 k-points): 26 s on 4 vCPUs (Intel Xeon).", "r²SCAN single point with band energies, 8 runs (13 atoms, 160 k-points): from 12 s (bands at 84 k-points) to 47 s (bands at 1,188 k-points) on 16 vCPUs, summing to 3.0 min.", "BoltzTraP2, band interpolation and Boltzmann transport, 5 runs (13 atoms, 6 bands): from 5 s (36 irreducible k-points) to 23 s (1,188 irreducible k-points) on 4 vCPUs (AMD EPYC), summing to 55 s.", "Together these used 53 vCPU-minutes."]}}